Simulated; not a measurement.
{"formula": "Sr3Mg7Ga4", "space_group": "C2/m", "property": "optical response and colour of a metal", "method": {"name": "r²SCAN", "program": "dft", "known_error": "In our tests on 21 metals, its reflectance near 633 nm missed the measured one by 4 percentage points in the median, but by 19 to 28 in copper, TiN and AuAl₂, and in an earlier test by 38 in VN."}, "notes": ["The spectrum is that of independent particles, without local fields or spin–orbit coupling. The free electrons' damping isn't calculated, but taken as 0.1 eV. The transitions between bands are smeared by 0.1 eV, and their lifetimes, which would smooth peaks and dips, are left out.", "A reflectance is a flat surface's at normal incidence, and the colour is that of its mirror reflection in daylight. They and ε are means over polarisations. The film is free-standing and has that mean ε, and the sunlight is AM1.5G. The sphere is far smaller than the wavelength, and a value for a range is a mean over photon energy. The dip is the lowest clear local minimum from 390 to 750 nm, and its place is only rough.", "The lowest plasmon is taken as the first energy at which ε₁ rises through zero with an ε₂ under 2, or under 5 if that zero is sharp. The strongest peak of energy loss can lie far higher. Over 8 eV ε₁ often grazes zero, so the plasmon can be many eV wide, and another zero could have counted. Its energy hasn't been tested against measurement."], "values": {"unscreened_plasma_energy_of_free_electrons_eV": 3.33, "least_unscreened_plasma_energy_over_polarisations_eV": 3.05, "polarisation_of_plasmon_and_onset": "in the direction in which the crystal conducts best", "lowest_plasmon_eV": 11.32, "interband_onset_eV": null, "reflectance_percent": {"450 nm": 60, "550 nm": 58, "633 nm": 60, "650 nm": 61}, "permittivity_at_633_nm": {"ε1": -6.5, "ε2": 16}, "dip_in_reflectance": {"wavelength_nm": 570, "reflectance_percent": 57}, "interband_ε2": {"0.5 eV": 60, "0.75 eV": 53, "1 eV": 46, "1.25 eV": 32, "1.5 eV": 25, "2 eV": 16, "3 eV": 10, "5 eV": 3.0}, "plasmonic_quality_−ε1/ε2_at_633_nm": 0.4, "colour_CIELAB": {"L*": 81, "a*": 0, "b*": -2, "C*": 2}, "sunlight_absorbed_by_an_opaque_piece_percent": 36, "daylight_through_a_10_nm_film_percent": 26, "width_of_hyperbolic_range_eV": 0.0, "absorption_of_a_small_sphere_in_water_um2_per_um3": {"400 to 700 nm": 18, "700 to 1350 nm": 4.9}, "mean_interband_ε2_from_800_to_2500_nm": 42}, "structure": {"cell": {"a": 17.438, "b": 4.641, "c": 10.755, "beta": 126.08}, "sites": [["Sr", "2a", 0, 0, 0], ["Sr", "4i", 0.304, 0, 0.2951], ["Mg", "2c", 0, 0, 0.5], ["Mg", "4i", 0.1639, 0, 0.4222], ["Mg", "4i", 0.3218, 0, 0.9841], ["Mg", "4i", 0.4923, 0, 0.7079], ["Ga", "4i", 0.1156, 0, 0.8299], ["Ga", "4i", 0.3378, 0, 0.7283]], "relaxed_in": "r²SCAN", "starting_structure": "a calculated one from the Alexandria database"}, "ground_state": {"method": "r²SCAN", "program": "dft", "energy_above_hull_meV_per_atom": 18, "magnetic_order": "none"}, "notes_on_the_results": {"notes": ["The free electrons' plasma energy is 3.33 eV (3.7 along b, 3.2 at 22° from c and 3.1 at 58° from a). The plasmon is given for light polarised in the direction in which the crystal conducts best. With the transitions between bands, the lowest plasmon lies at 11.32 eV, where that polarisation's ε₁ rises through zero and ε₂, with the free electrons' part, is 0.22.", "For light polarised in the direction in which the crystal conducts best, the ε₂ of the transitions between bands is already over 1 at 0.3 eV, the lowest energy that is looked at, so no onset is given. A clear window, in which it stays under 1 just above the plasmon, is looked for only where the plasmon lies under 5 eV.", "At 633 nm, by axis, ε is −9.4 + 14i at 57° from c, −7.2 + 18i along b and −2.8 + 16i at 21° from a. Depending on the polarisation, the reflectance runs from 54 to 64%, a contrast of 10 points.", "The absorption of a small sphere of it in water has no strong, clear peak between 0.5 and 5 eV, but rises to 181 μm² per μm³ by 5 eV. The sphere's plasmon needs ε₁ near −3.5 and a small ε₂.", "From 0.44 eV to 0.85 eV, ε₁ is negative for one polarisation and positive for another. But to count as hyperbolic it has to be larger in size than ε₂ in both, and no such range is 0.05 eV wide. Within that stretch it comes nearest at 0.64 eV, where ε is −18 + 47i along b and 17 + 69i nearly perpendicular to the bc plane."]}, "run_times": {"this_property": ["r²SCAN single point with independent-particle optics (14 atoms, 200 k-points, 100-point k-mesh for the optics, 191 bands, k·p interpolation between the k-points): 69 s on 16 vCPUs (AMD EPYC)."]}}